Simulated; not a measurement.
{"formula": "La2NiO4", "space_group": "P4_2/ncm", "property": "lattice thermal conductivity", "of": {"temperature_K": 300}, "method": {"name": "the phonons' Boltzmann equation with three-phonon, four-phonon and isotope scattering but none by spins, and wave-like tunnelling between branches, on forces from r²SCAN+U", "program": "The DFT code, phono3py 4.13 and FourPhonon 1.3, with our own scripts for the force constants", "known_error": "In our test of r²SCAN near 300 K on 7 crystals with such strongly damped phonons, it was typically a factor of 1.4 from the measured value, and mostly too low. None of those was a metal or a magnet, or held hydrogen."}, "notes": ["The conductivity is a mean over directions, for the perfect lattice as it is at 0 K, whether or not that survives to this temperature.", "The force constants were fitted to the forces in 50 randomly displaced supercells, with Born charges found by perturbation theory with PBEsol+U, on the crystal as relaxed in that.", "The strongest bonds set the cubic forces' share, which says little of a loosely held atom.", "The carriers' medians are weighted by the heat that each mode carries, and that of the free path needn't be the product of the other two. These medians follow whichever modes still carry the heat, so more scattering can raise them.", "Branches are counted from the lowest at each wavevector.", "The phonons' mesh has 243 wavevectors, and a listed mode's share of the heat is that of all its equivalent wavevectors together. The modes nearest Γ also stand for the longer waves that the mesh misses, so their shares, and those of the lowest frequencies, depend on the mesh.", "Tunnelling between branches is in the conductivity, and is left out of the shares of the heat and of the medians. Tunnelling isn't calculated again for any figure in grains, with one isotope or without four-phonon scattering.", "The grains' walls are taken to scatter every phonon.", "The heat capacity and the diffusivity too are the vibrations' alone.", "Wavevectors q are in the reciprocal axes of the conventional cell.", "The remaining notes are on the crystal's structure and ground state.", "In our tests on oxides of divalent Mn or Ni, the gap in r²SCAN with a U was mostly too narrow, by up to 1.8 eV.", "r²SCAN+U can choose the wrong magnetic order, or give one to a crystal that really has none."], "caution": "Some of these results are doubtful; see the notes after them.", "values": {"conductivity_W_per_m_K": 2.8, "conductivity_by_axis_W_per_m_K": {"a": 2.8, "b": 2.8, "c": 2.9}, "isotopically_pure_conductivity_W_per_m_K": 2.8, "conductivity_in_100_nm_grains_W_per_m_K": 2.4, "lattice_thermal_diffusivity_mm2_per_s": 1.1, "isochoric_heat_capacity_MJ_per_m3_K": 2.57, "heat_carriers": {"median_free_path_nm": 14, "median_speed_km_per_s": 2.9, "median_lifetime_ps": 4.2, "percent_of_heat_capacity_that_carries_half_the_heat": 0.7}, "frequency_below_which_heat_is_carried_cm-1": {"50%": 58, "90%": 315}, "percent_of_heat_by_frequency_cm-1": {"0 to 100": 73, "100 to 200": 9, "200 to 300": 7, "300 to 400": 3, "400 to 500": 1, "500 to 600": 4, "over 600": 2}, "percent_of_heat_by_branch": {"1": 18, "2": 23, "3": 12, "4": 4, "5": 11, "6": 2, "7 to 84": 31}, "modes_that_carry_the_most_heat": [{"branch": 1, "at": "q = (1/9, 0, 0)", "equivalent_wavevectors": 4, "frequency_cm-1": 21, "speed_km_per_s": 3.1, "lifetime_ps": 47, "percent_of_heat": 6.0}, {"branch": 2, "at": "q = (1/9, 0, 0)", "equivalent_wavevectors": 4, "frequency_cm-1": 25, "speed_km_per_s": 3.7, "lifetime_ps": 31, "percent_of_heat": 5.7}, {"branch": 2, "at": "q = (1/9, 0, 1/3)", "equivalent_wavevectors": 8, "frequency_cm-1": 37, "speed_km_per_s": 3.3, "lifetime_ps": 15, "percent_of_heat": 4.8}, {"branch": 5, "at": "q = (1/9, 0, 1/3)", "equivalent_wavevectors": 8, "frequency_cm-1": 65, "speed_km_per_s": 5.5, "lifetime_ps": 4.2, "percent_of_heat": 3.8}, {"branch": 2, "at": "q = (1/9, 1/9, 0)", "equivalent_wavevectors": 4, "frequency_cm-1": 30, "speed_km_per_s": 3.1, "lifetime_ps": 27, "percent_of_heat": 3.1}, {"branch": 5, "at": "q = (1/9, 1/9, 1/3)", "equivalent_wavevectors": 8, "frequency_cm-1": 74, "speed_km_per_s": 5.1, "lifetime_ps": 4.0, "percent_of_heat": 2.6}, {"branch": 3, "at": "q = (1/9, 1/9, 0)", "equivalent_wavevectors": 4, "frequency_cm-1": 53, "speed_km_per_s": 4.8, "lifetime_ps": 9.0, "percent_of_heat": 2.5}, {"branch": 2, "at": "q = (0, 0, 1/3)", "equivalent_wavevectors": 2, "frequency_cm-1": 28, "speed_km_per_s": 3.0, "lifetime_ps": 25, "percent_of_heat": 2.4}], "heat_capacity_weighted_anharmonic_linewidth_percent_of_frequency": 5.0, "cubic_forces_at_classical_thermal_displacements_percent_of_harmonic": 14, "four_phonon_percent_of_heat_carrying_phonons_scattering": 11, "tunnelling_percent_of_conductivity": 25}, "structure": {"origin_choice": 2, "cell": {"a": 5.549, "c": 12.434}, "sites": [["La", "8i", 0.0104, 0.0104, 0.1366], ["Ni", "4c", 0, 0, 0.5], ["O", "4a", 0.75, 0.25, 0], ["O", "4e", 0.25, 0.25, 0.4802], ["O", "8i", 0.0393, 0.0393, 0.6779]], "relaxed_in": "r²SCAN+U (U = 2.4 eV on Ni)", "starting_structure": "a measured one from the Crystallography Open Database"}, "ground_state": {"method": "r²SCAN+U", "program": "dft", "energy_above_hull_meV_per_atom": 10, "magnetic_order": "antiferromagnetic"}, "notes_on_the_results": {"notes": ["The forces are those of the antiferromagnetic state that was calculated, at 0 K. Its spins then have less symmetry than the crystal, so the fit averages the force constants over their domains, and misses the harmonic forces by 0.3%. Heat that the spins carry is left out, and so is their scattering of phonons. That scattering would lower the lattice's part, above all where the spins are disordered. In our test at 300 K, MnF₂, MnO and MnTe, and NiO and Fe₂O₃ with a U, came out at 0.7 to 1.4 times their measured conductivities, but Cr₂O₃ at 3.4 times.", "The conductivity would be 10% higher without four-phonon scattering, and unchanged in the relaxation-time approximation.", "Our own correction for the longest sound waves, which phono3py's mesh samples poorly, gives 12% of the conductivity.", "At 300 K its phonons are strongly damped. Heat then also shifts their frequencies, which is left out, and can change the value by a third or more.", "A separate calculation of its harmonic spectrum, by frozen waves, found no imaginary mode at its own wavevectors."]}, "run_times": {"this_property": ["Drawing of randomly displaced supercells: 2 s on 4 vCPUs (AMD EPYC).", "r²SCAN+U single point, 54 runs (spin-polarised): from 14 s (84 atoms, 2 k-points) to 2.5 min (140 atoms, 2×2×2 k-mesh) on 16 vCPUs, summing to 40 min.", "PBEsol+U single point (28 atoms, 32 k-points, spin-polarised): 29 s on 4 vCPUs (AMD EPYC).", "PBEsol+U single point (28 atoms, 100 k-points, spin-polarised): 25 s on 16 vCPUs (AMD EPYC).", "PBEsol+U relaxation (28 atoms, 32 k-points, spin-polarised, 7 steps): 22 s on 16 vCPUs (AMD EPYC).", "PBEsol+U single point with band energies, 2 runs (28 atoms, 100 k-points, spin-polarised): 27 s (bands at 15 k-points) and 40 s (bands at 51 k-points) on 16 vCPUs.", "PBEsol+U DFPT permittivity and Born charges with their ground state (28 atoms, 32 k-points, 128-point k-mesh for the field's response in a reduced basis, spin-polarised): 7.1 min on 16 vCPUs (AMD EPYC).", "phono3py and FourPhonon, phonon Boltzmann transport with three-phonon scattering and randomly sampled four-phonon processes, after a fit of force constants to given forces (28 atoms, 243 three-phonon q-points): 4.9 min on 16 vCPUs (AMD EPYC).", "Together these used 14 vCPU-hours."]}}